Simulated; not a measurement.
{"material": "amorphous As₁₂S₅₇Se₃₁", "family": "infrared chalcogenide glasses", "design": {"base": "S", "second": "Se", "second_percent": 31, "third": "As", "third_percent": 12, "fourth": null, "fourth_percent": 0}, "nominal_atomic_percent": {"As": 12.0, "S": 57.0, "Se": 31.0}, "method": "A learned potential (a NEP) cooled 6 melts of about 100 atoms (starting temperature 1200 K) at 0.7 K/ps, under 0.3 GPa, and another, PET-MAD, annealed them. r²SCAN+rVV10 then relaxed each glass's atoms and volume at 0 K. The melts were cooled under a load, which was chosen to bring six trial glasses near their measured densities. So fast a quench leaves more disorder than a real glass has, and the composition may really crystallise or unmix. VASP then calculated the cells in r²SCAN+rVV10 at one k-point, without spin. A cell counts as relaxed if no force is over 0.15 eV/Å. A learned potential proposes how the ions follow a strain or a field, and directions in which it slides are pinned. That can leave one cell's modulus a fifth too high. The moduli are Voigt's averages, an upper bound. Neighbours are counted within 0.4 Å of the sum of their covalent radii but not across four-membered rings, and their means are over the atoms. The mean bond length averages each kind of bond's median. The formation energy is from the elements' crystals and molecules, whose runs had their own cutoff and k-meshes, with no correction. The electrons' responses are plain r²SCAN's. The spectrum is of independent electrons on a finer mesh, with the empty bands raised by HSE06's shift. Tauc's line is fitted where α is 100,000 to 400,000 per cm. The index is at 1550 nm, from that spectrum alone. The index leaves out the defects' absorption, below the Tauc gap or under 0.25 eV in r²SCAN. A nearly gapless cell's index can be a fifth from the others'.", "check_against_measurements": {"summary": "Against measurements on chalcogenide films and glasses, this method's mean error, and its root-mean-square error in a change, were: density 3% low and 4% (32 cases, and 1 with no value); Young's modulus 14% low and 20% (32 cases); index 7% high and 11% (18 cases); dielectric constant κ 4% high and 24% (8 cases, and 2 with no value); Tauc gap 22% low and 29% (27 cases). Over amorphous materials of all sorts, they were 1% high and 2% for 50 bond lengths, and 1% high and 13% for 53 coordination numbers. Between like materials the Tauc gap did no better than predicting no change. There were too few cases to judge dielectric constant κ. No formation energy or thermal conductivity was compared.", "properties": {"density": {"bar": "met", "least_change_taken_as_resolved": "10%"}, "Young's modulus": {"bar": "missed, with an error in a change of 20%, against a bar of 13% and 44% for predicting no change", "least_change_taken_as_resolved": "22%"}, "refractive index": {"bar": "missed, with an error in a change of 11%, against a bar of 3.5% and 22% for predicting no change", "least_change_taken_as_resolved": "13%"}, "mean bond length": {"bar": "missed, with an error in a change of 2.7% among films, against a bar of 2% and 22% for predicting no change", "least_change_taken_as_resolved": "4%"}, "mean coordination number": {"bar": "missed, with an error in a change of 13% (15% among films), against a bar of 10% and 69% for predicting no change", "least_change_taken_as_resolved": "17%"}}, "failed": {"Tauc gap, between like materials": "an error in a change of 29%, against a bar of 9% and 24% for predicting no change"}}, "remarks": ["Tauc's line is fitted to the cells' mean r²SCAN spectrum of independent electrons, raised by that much, where α is 100,000 to 400,000 cm⁻¹."], "density_g_per_cm3": {"mean": 3.003, "standard_error": 0.025, "cells": 6}, "youngs_modulus_gpa": {"mean": 9.911, "standard_error": 0.592, "cells": 5}, "refractive_index": {"mean": 2.341, "standard_error": 0.016, "cells": 4}, "static_dielectric_constant": {"mean": 6.636, "standard_error": 0.654, "cells": 2}, "tauc_gap_ev": {"mean": 1.903, "standard_error": 0.05, "cells": 4}, "mean_coordination": {"mean": 2.11, "standard_error": 0.009, "cells": 6}, "mean_bond_length_angstrom": {"mean": 2.22, "standard_error": 0.001, "cells": 6}, "formation_energy_ev_per_atom": {"mean": 0.063, "standard_error": 0.003, "cells": 6}, "reuss_lower_bound_on_youngs_modulus_gpa": 7.883, "neighbours": {"As": {"As": {"number": 0.028, "median_distance_angstrom": 2.56}, "S": {"number": 2.125, "median_distance_angstrom": 2.286}, "Se": {"number": 0.833, "median_distance_angstrom": 2.426}}, "S": {"As": {"number": 0.447, "median_distance_angstrom": 2.286}, "S": {"number": 0.965, "median_distance_angstrom": 2.044}, "Se": {"number": 0.573, "median_distance_angstrom": 2.21}}, "Se": {"As": {"number": 0.323, "median_distance_angstrom": 2.426}, "S": {"number": 1.054, "median_distance_angstrom": 2.21}, "Se": {"number": 0.624, "median_distance_angstrom": 2.359}}}, "spectrum": {"note": "Near and below the gap it includes the defect states that so fast a quench leaves.", "photon_energy_ev": [0.9, 1.4, 1.9, 2.4, 2.9, 3.4, 3.9, 4.4, 4.9], "epsilon_2": [0.692, 0.604, 0.277, 0.923, 2.919, 4.753, 5.901, 6.427, 6.432]}, "notes_on_the_results": {"remarks": ["Cell 2 gave no response to a field. Its gap in r²SCAN is under 0.25 eV, which is too narrow for a finite field.", "Cell 2 gave no elastic constants. The learned potential, which proposes the ions' moves, kept sliding into other minima.", "Cell 4 gave no response to a field. Its gap in r²SCAN is under 0.25 eV, which is too narrow for a finite field.", "HSE06's highest filled and lowest empty levels at Γ, which may be a defect's, lie 2.28, 0.09, 1.64, 0.14 eV apart in the cells. It puts the six levels on each side of the gap 0.62 eV further apart, on average, than r²SCAN does.", "The cells' own indices are 2.295, 2.350, 2.361, 2.359, and those cells' mean density is 3.021 g/cm³."]}, "run_times": ["melt and quench on a learned NEP in LAMMPS, and an anneal on PET-MAD-S 1.6, 6 runs (100 atoms): 1,083 to 1,285 s each on 4 vCPUs (AMD EPYC).", "r²SCAN+rVV10 relaxation in VASP, 6 runs (100 atoms): 821 to 5,726 s each on 16 vCPUs (AMD EPYC, Intel Xeon).", "r²SCAN response to a field in VASP, 2 runs (100 atoms): 1,386 to 1,749 s each on 16 vCPUs (AMD EPYC, Intel Xeon).", "r²SCAN+rVV10 force constants in VASP, 2 runs (100 atoms): 691 to 879 s each on 16 vCPUs (AMD EPYC).", "r²SCAN+rVV10 elastic constants in VASP, 5 runs (100 atoms): 849 to 5,086 s each on 16 vCPUs (AMD EPYC, Intel Xeon).", "HSE06 levels in VASP, 4 runs (100 atoms): 150 to 1,577 s each on 16 vCPUs (AMD EPYC).", "r²SCAN optical spectrum in VASP, 4 runs (100 atoms): 1,021 to 2,397 s each on 16 vCPUs (AMD EPYC).", "r²SCAN response to a field in VASP, with no result, 2 runs: 222 to 992 s each on 16 vCPUs (AMD EPYC).", "r²SCAN+rVV10 elastic constants in VASP, with no result: 310 s on 16 vCPUs (AMD EPYC)."]}